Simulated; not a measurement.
{"molecule": "Ta(NtBu)Cl", "what": "The cross section and rate for the ionisation of (tert-butylimido)chlorotantalum by electrons, with its polarisability, in the gas", "formula": "C4H9ClNTa", "ligands": {"NtBu": "tert-butylimido"}, "about": "Each species is calculated as one molecule in vacuum, in its lowest form found. Molecules are chosen to fill series, and some have never been made.", "series": ["The ions of M(NtBu)Cl, in the gas", "The ions of Ta(NtBu)X, in the gas", "The ions of Ta(NtBu)Clₙ, in the gas"], "method": {"structure": "The lowest form found of the neutral, a singlet, from starts that the learned potential OrbMol-v2 proposed. It was relaxed in ωB97X-D3(BJ), in PySCF.", "cross_section": "The binary-encounter-Bethe (BEB) model of Kim and Rudd (Phys. Rev. A 50, 3954), a formula with no fitted constant, on the binding and kinetic energies of Hartree–Fock orbitals from PySCF 2.15.1. Those are in def2-TZVP. The level with the largest share (94%) of the orbital that ωB97X-D3(BJ)'s ion lacks is moved to ωB97M-V's vertical ionisation energy, as is any that lies above that, and the others keep Hartree–Fock's energies, which are often too deep. The rates depend strongly on those levels, so they're rougher than the peak. It's the total over all the ions that a collision gives, but leaves out excitation followed by autoionisation. Orbitals of like energies are listed together. Atoms beyond Ne have that basis uncontracted, and SBKJC core potentials, after Huo and Kim (Chem. Phys. Lett. 319, 576). Ionisation from those cores is left out.", "on_G₀W₀'s_levels": "The same sum, on ωB97X-D3(BJ)'s orbitals in that basis, with their binding energies from PySCF's G₀W₀ (density-fitted, by analytic continuation), and with no level moved. Each estimates a band of the photoelectron spectrum, without spin–orbit coupling, though beyond about 20 eV a real band often breaks up into satellites. Levels that DFT puts deeper than 40 eV only keep DFT's energies, and are marked so. A level's make-up is Löwdin's, in the free atoms' orbitals. Each spin has levels of its own, which only roughly stand for the ion's multiplets.", "dipole_and_polarisability": "ωB97M-V without its VV10 term, in PySCF, with all electrons in x2c-TZVPPall and diffuse functions. The polarisability is the electronic part alone, from the dipole in small static fields."}, "checks_against_measurements": ["On 1 measured peak cross section of a transition metal's compound, BEB on Hartree–Fock's levels is off by 0.30 Å² (2.0%), but that is too few to judge. BEB on G₀W₀'s levels is off by 9.7%.", "The rates, and the cross sections away from the peak, aren't checked.", "On 23 measured first photoelectron bands of transition metals' compounds (mostly closed shells), G₀W₀ is off by a mean of 0.25 eV (2.6%) and at most 0.7 eV, which passes the limit of 5% that was set beforehand. Their deeper levels aren't checked.", "On 16 measured polarisabilities (of hydrides, halides, three metallocenes and OsO4), ωB97M-V is off by a mean of 0.31 Å³ (3.6%), which passes the limit of 6% that was set beforehand, as do its trends. It had no case like this one, so this counts as unchecked."], "doubts": ["Some of these results are doubtful; see the notes after them."], "vertical_ionisation_energy_eV": {"ωB97M-V": 7.18, "PBE0-D3(BJ)": 7.02, "r²SCAN-D4": 7.0, "B2GP-PLYP-D3(BJ)": 6.97, "CCSD(T)": 7.1}, "Hartree–Fock_orbitals_[binding_eV,kinetic_eV,electrons]": [[8.4, 25.5, 2, "moved to the ionisation energy"], [10.5, 39.5, 4], [12.8, 26.4, 2], [12.9, 23.6, 2], [13.1, 32.0, 4], [13.6, 36.3, 2], [13.9, 28.4, 2], [14.3, 26.6, 2], [14.8, 26.8, 4], [16.4, 26.9, 4], [16.9, 31.9, 2], [19.9, 41.6, 2], [25.3, 34.8, 4], [26.5, 47.6, 2], [29.2, 15.8, 2], [31.3, 42.5, 2], [49.4, 47.4, 2], [50.6, 45.7, 4], [88.9, 35.9, 2], [305.5, 435.9, 8], [422.9, 602.0, 2]], "BEB_cross_section_Å²": {"8 eV": 0.277, "10 eV": 0.953, "12 eV": 1.83, "15 eV": 3.91, "20 eV": 8.61, "30 eV": 15.0, "50 eV": 19.9, "70 eV": 20.8, "100 eV": 20.1, "200 eV": 15.7, "500 eV": 9.16, "1000 eV": 5.54}, "its_peak": {"eV": 71, "Å²": 20.8}, "BEB_rate_coefficient_for_Maxwellian_electrons_m³_per_s": {"kT = 2 eV": {"value": 1.2e-15, "with_the_methods'_highest_and_lowest_ionisation_energies": [1.2e-15, 1.3e-15]}, "kT = 3 eV": {"value": 6.6e-15, "with_the_methods'_highest_and_lowest_ionisation_energies": [6.6e-15, 7.1e-15]}, "kT = 5 eV": {"value": 3.4e-14, "with_the_methods'_highest_and_lowest_ionisation_energies": [3.4e-14, 3.5e-14]}, "kT = 10 eV": {"value": 1.6e-13, "with_the_methods'_highest_and_lowest_ionisation_energies": [1.6e-13, 1.6e-13]}}, "on_G₀W₀'s_levels": {"G₀W₀_levels_[binding_eV,kinetic_eV,electrons,make-up]": [[7.3, 24.4, 2, "46% Ta 6s, 42% Ta 5d"], [9.8, 40.8, 4, "48% N 2p, 22% Ta 5d"], [12.0, 27.9, 2, "68% Cl 3p"], [12.1, 25.1, 2, "71% Cl 3p"], [12.3, 32.0, 4, "50% C 2p, 24% H 1s"], [12.7, 36.3, 2, "31% C 2p, 21% Cl 3p"], [13.2, 29.2, 2, "57% C 2p, 41% H 1s"], [13.3, 27.0, 2, "66% Cl 3p"], [14.0, 27.4, 4, "56% C 2p, 32% H 1s"], [15.3, 27.7, 4, "64% C 2p, 24% H 1s"], [15.6, 33.1, 2, "49% C 2p"], [17.8, 42.6, 2, "27% C 2p, 21% H 1s"], [22.4, 35.6, 4, "47% C 2s, 32% H 1s"], [22.9, 48.2, 2, "32% N 2s, 24% C 2s"], [24.5, 15.8, 2, "90% Cl 3s"], [26.7, 43.0, 2, "46% C 2s, 23% N 2s"], [45.6, 46.3, 6, "97% Ta 5p", "DFT's"], [79.9, 36.4, 2, "97% Ta 5s", "DFT's"], [279.7, 435.5, 8, "99% C 1s", "DFT's"], [391.9, 601.3, 2, "100% N 1s", "DFT's"]], "BEB_cross_section_Å²": {"8 eV": 0.223, "10 eV": 0.931, "12 eV": 1.99, "15 eV": 4.84, "20 eV": 10.2, "30 eV": 17.2, "50 eV": 22.4, "70 eV": 23.2, "100 eV": 22.2, "200 eV": 17.3, "500 eV": 9.99, "1000 eV": 6.02}, "its_peak": {"eV": 68, "Å²": 23.2}, "BEB_rate_coefficient_for_Maxwellian_electrons_m³_per_s": {"kT = 2 eV": 1.3e-15, "kT = 3 eV": 7.5e-15, "kT = 5 eV": 4e-14, "kT = 10 eV": 1.8e-13}, "agreement": "Its first level, at 7.32 eV, is 2% above ωB97M-V's vertical ionisation energy. Its peak is 11% above that on Hartree–Fock's levels, and its rate at kT = 3 eV is 14% above theirs."}, "in_ωB97M-V": {"dipole_moment_D": 1.23, "mean_polarisability_Å³": 20.0}, "atoms_in_ωB97X-D3(BJ)_Å": "Ta 0.000 0.000 0.000; C 1.686 -2.883 -1.887; C 1.197 -2.894 -0.433; C 0.237 -4.068 -0.197; C 2.386 -2.969 0.534; N 0.480 -1.661 -0.182; H 0.834 -2.796 -2.578; H 2.360 -2.030 -2.059; H 2.232 -3.812 -2.120; H -0.628 -3.998 -0.874; H -0.133 -4.058 0.840; H 0.748 -5.027 -0.378; H 3.063 -2.115 0.375; H 2.954 -3.900 0.379; H 2.035 -2.941 1.577; Cl 1.525 1.657 -0.467", "notes_on_the_results": {"doubts": ["In ωB97M-V, Ta(NtBu)Cl is a mixture of spins (⟨S²⟩ is 0.54, against 0.00 for a pure singlet), and no energy is corrected for that."]}, "run_times": ["ωB97X-D3(BJ) relaxations of a neutral species, with its vibrations, and its single points in four functionals and with spin–orbit coupling, and its ions at that structure, its Hartree–Fock orbitals and its dipole in small fields, in PySCF (16 atoms): 2,876 s on 8 vCPUs (AMD EPYC).", "ωB97X-D3(BJ) single points of a neutral and its cation, with the neutral's Hartree–Fock orbitals and G0W0 levels, in PySCF (16 atoms): 318 s on 8 vCPUs (AMD EPYC)."]}